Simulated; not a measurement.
{"formula": "Ca3Y4S8", "space_group": "C2/m", "property": "relaxed structure and formation energy", "method": {"name": "r²SCAN", "program": "dft", "known_error": "On compounds other than oxides and halides in our tests, it missed measured formation enthalpies by 0.06 eV per atom and volumes by 1.6% on average. Its competing phases and elements may have used any of our builds. Put on one zero, their energies agreed within 0.13 meV per atom in nine of ten, but about one magnetic run in fifty ended in another state."}, "notes": ["A learned potential took the relaxation's first steps, and DFT finished it. No distortion of lower symmetry was looked for, except any that an order of spins or orbitals brings, so the crystal may be unstable against one.", "The hull is built from a list of measured and predicted phases of these elements, in the same method. Most of those were relaxed by a learned potential and then loosely by DFT, which in a few left the potential's cell as it was.", "In our tests the cohesive energies of 22 transition metals missed by 0.4 eV per atom on average, and a compound carries its elements' errors in proportion.", "The states at the Fermi level are averaged over about 0.1 eV.", "A label such as Ca1 counts that element's sites, in the structure's order.", "The formation energy is relative to fcc Ca, hcp Y (ferromagnetic in r²SCAN, unlike the real metal; the moments lower that metal by about 40 meV per Y atom) and orthorhombic S₈.", "Our list of phases has no other structure of this formula, so none was compared."], "structure": {"cell": {"a": 11.141, "b": 11.172, "c": 7.875, "beta": 134.67}, "sites": [["Ca", "2a", 0, 0, 0], ["Ca", "4e", 0.25, 0.25, 0], ["Y", "2b", 0, 0.5, 0], ["Y", "2d", 0, 0.5, 0.5], ["Y", "4f", 0.25, 0.25, 0.5], ["S", "4g", 0, 0.2517, 0], ["S", "4h", 0, 0.2542, 0.5], ["S", "4i", 0.2548, 0, 0.5046], ["S", "4i", 0.2606, 0, 0.0136]], "relaxed_in": "r²SCAN", "before_relaxation": {"source": "a calculated one from the Alexandria database", "space_group": "C2/m", "cell": {"a": 11.17, "b": 11.204, "c": 7.896, "beta": 134.63}, "sites": [["Ca", "2a", 0, 0, 0], ["Ca", "4e", 0.25, 0.25, 0], ["Y", "2b", 0, 0.5, 0], ["Y", "2d", 0, 0.5, 0.5], ["Y", "4f", 0.25, 0.25, 0.5], ["S", "4g", 0, 0.2517, 0], ["S", "4h", 0, 0.2539, 0.5], ["S", "4i", 0.2545, 0, 0.5047], ["S", "4i", 0.2605, 0, 0.0132]]}}, "values": {"formation_energy_eV_per_atom": -2.388, "energy_above_hull_meV_per_atom": 21, "cohesive_energy_eV_per_atom": 5.48, "band_gap_eV": 0.0, "states_at_fermi_level_per_eV_per_atom": 0.23, "unenhanced_sommerfeld_coefficient_mJ_per_K2_per_mol_of_atoms": 0.55, "density_g_per_cm3": 3.49, "volume_Å3_per_atom": 23.23, "magnetic_order": "none", "dimensions_of_bonding": 3, "is_polar": false, "nearest_neighbours_Å": {"Y–S": 2.72, "Ca–S": 2.79}, "neighbours": {"Ca1": "6 S (2 at 2.81 and 4 at 2.83 Å) [CaS₆ octahedron]", "Ca2": "6 S (4 at 2.79 and 2 at 2.80 Å) [CaS₆ octahedron]", "Y1 and Y2": "6 S at 2.72 to 2.77 Å [YS₆ octahedron]", "Y3": "6 S (4 at 2.79 and 2 at 2.80 Å) [YS₆ octahedron]", "S1": "3 Y (1 at 2.77 and 2 at 2.80 Å) and 3 Ca (2 at 2.79 and 1 at 2.81 Å)", "S2": "3 Y (1 at 2.75 and 2 at 2.79 Å) and 2 Ca at 2.80 Å", "S3": "4 Y (1 at 2.76, 1 at 2.77 and 2 at 2.79 Å) and 1 Ca at 2.83 Å", "S4": "2 Y at 2.72 and 2.74 Å and 3 Ca (2 at 2.79 and 1 at 2.83 Å)"}, "shortest_distances_of_other_pairs_Å": {"Ca–Y": 3.94, "Y–Y": 3.94, "Ca–Ca": 3.94}, "lowest_mixture_of_other_formulas": [{"formula": "CaS", "space_group": "Fm-3m", "share_of_atoms": 0.4, "formation_energy_eV_per_atom": -2.461, "structure_is_from": "the Materials Project"}, {"formula": "Y5S6", "space_group": "C2/m", "share_of_atoms": 0.367, "formation_energy_eV_per_atom": -2.368, "structure_is_from": "Alexandria"}, {"formula": "Y3S4", "space_group": "C2/m", "share_of_atoms": 0.233, "formation_energy_eV_per_atom": -2.388, "structure_is_by_analogy": true}], "energy_above_that_mixture_meV_per_atom": 21}, "notes_on_the_results": {"notes": ["Through its 6 S, Ca1 shares edges with 4 Ca and 6 Y, and corners with 6 Y. Through its 6 S, Ca2 shares edges with 2 Ca and 8 Y, and corners with 6 Ca (Ca–S–Ca 176 to 179°). Through its 6 S, Y1 shares edges with 4 Ca and 6 Y, and corners with 6 Ca. Through its 6 S, Y2 shares edges with 6 Ca and 6 Y. Through its 6 S, Y3 shares edges with 6 Ca and 4 Y, and corners with 6 Y (Y–S–Y 178 to 179°).", "The relaxed crystal is itself among the listed phases, one from Alexandria.", "No lower state came from starting with parallel spins.", "Its electrons could fill whole bands, but these overlap the next by at least 1.32 eV."]}, "run_times": {"relaxation_and_ground_state": ["The learned potential PET-MAD, first guess at the structure, which DFT may not use (15 atoms): 13 s on 4 vCPUs (AMD EPYC).", "r²SCAN single point (15 atoms, 3×3×3 k-mesh, spin-polarised): 27 s on 4 vCPUs (AMD EPYC).", "r²SCAN single point, 4 runs (15 atoms): from 9 s (5×5×5 k-mesh, light settings) to 18 s (300 k-points) on 16 vCPUs (AMD EPYC), summing to 55 s.", "r²SCAN relaxation (15 atoms, 5×5×5 k-mesh, 4 steps): 14 s on 16 vCPUs (AMD EPYC).", "r²SCAN single point with band energies (15 atoms, 5×5×5 k-mesh, bands at 168 k-points): 16 s on 16 vCPUs (AMD EPYC).", "Together these used 25 vCPU-minutes."]}}